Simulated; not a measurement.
{"formula": "ZnS", "space_group": "P3m1", "property": "piezoelectric response", "method": {"name": "r²SCAN, from the Berry phases and stresses of strained cells, the Born charges and the vibrations at Γ, at 0 K", "program": "dft", "known_error": "In our tests of r²SCAN on three crystals like wurtzite, d₃₃ was 2 to 20% from the measured one, and a soft crystal's coefficients, or those whose electrons' and atoms' parts largely cancel, can be much further off."}, "notes": ["The coefficients are the independent ones of one domain, in Voigt's notation, with x along a and y in the plane of a and b. e is for a held strain, and d for a free crystal.", "The remaining notes are on the crystal's structure and ground state.", "The gap in r²SCAN is typically 20 to 30% too narrow, by our tests."], "caution": "Some of these results are doubtful; see the notes after them.", "structure": {"cell": {"a": 3.809, "c": 24.933}, "sites": [["Zn", "1a", 0, 0, 0], ["Zn", "1a", 0, 0, 0.2502], ["Zn", "1a", 0, 0, 0.5004], ["Zn", "1b", "1/3", "2/3", 0.125], ["Zn", "1b", "1/3", "2/3", 0.3754], ["Zn", "1b", "1/3", "2/3", 0.7502], ["Zn", "1c", "2/3", "1/3", 0.6252], ["Zn", "1c", "2/3", "1/3", 0.8752], ["S", "1a", 0, 0, 0.0936], ["S", "1a", 0, 0, 0.3439], ["S", "1a", 0, 0, 0.594], ["S", "1b", "1/3", "2/3", 0.2187], ["S", "1b", "1/3", "2/3", 0.4691], ["S", "1b", "1/3", "2/3", 0.8439], ["S", "1c", "2/3", "1/3", 0.7188], ["S", "1c", "2/3", "1/3", 0.9688]], "relaxed_in": "r²SCAN", "starting_structure": "a calculated one from the Materials Project"}, "values": {"largest_longitudinal_e_C_per_m2": 0.16, "largest_longitudinal_d_pC_per_N": 1.7, "largest_shear_d_pC_per_N": 3.0, "size_of_hydrostatic_d_pC_per_N": 0.3, "largest_longitudinal_g_mV_m_per_N": 22.1, "largest_thickness_coupling_k2_percent": 0.2, "largest_shear_thickness_coupling_k2_percent": 0.5, "largest_clamped_film_e31f_C_per_m2": 0.16, "largest_harvesting_figure_GPa": 0.3, "e_C_per_m2": {"e15": -0.09, "e22": 0.0, "e31": -0.11, "e33": 0.16}, "d_pC_per_N": {"d15": -3.0, "d22": 0.0, "d31": -1.0, "d33": 1.7}, "elastic_constants_GPa": {"C11": 129, "C12": 59.8, "C13": 45.2, "C33": 149, "C44": 30.2, "C14": 0.0}}, "ground_state": {"method": "r²SCAN", "program": "dft", "energy_above_hull_meV_per_atom": 0, "magnetic_order": "none"}, "notes_on_the_results": {"notes": ["The longitudinal e is largest in size along c, at +0.16 C/m². Of that, −0.75 comes from the electrons with the atoms held, and +0.91 from the atoms' shifts, which follow the vibration at 272 cm⁻¹ (67% S and 33% Zn, by kinetic energy).", "A plate's most nearly longitudinal thickness vibration has a coupling k² of up to 0.2%, with the plate's normal along c. Along it, the static permittivity with the cell held is 8.6, and the stiffness against stretching is 149 GPa. A shear thickness vibration's k² is up to 0.5%, with the normal along any direction 32° from c. Its motion is along (x, y, z) = (0.91, 0.00, −0.41) if the normal lies between x and z, with an e of 0.12 C/m² in size and a stiffness at zero field of 42.0 GPa. The static permittivity along that normal is 8.6.", "In a film that its substrate holds in the plane, the transverse coefficient e₃₁,f, which is the charge on its faces for a stretch in the plane, is up to 0.16 C/m² in size, with the film's normal along c. With that normal, e₃₁,f is −0.16 C/m² for any stretch in the plane. Of the −0.16, +0.59 comes from the electrons with the atoms held, and −0.75 from the atoms' shifts, which follow the vibration at 272 cm⁻¹ (67% S and 33% Zn, by kinetic energy). The harvesting figure e₃₁,f²/ε is up to 0.3 GPa, with the normal along c, where the film's relative permittivity is 8.7.", "In size, the largest longitudinal d is 1.7 pC/N, along c. The largest voltage coefficient g of a plate with electrodes on its faces, which is d over the free crystal's permittivity, both along its normal, is 22.1 mV m/N, along c. The largest shear coefficient of any cut is 3.0 pC/N in size, with the field along any direction normal to c, and the shear in a plane that contains the field. The hydrostatic coefficient, which is the polarisation that an equal pressure on all sides gives, is 0.3 pC/N in size. For a field along the polar axis, in whichever sense gives the larger result, the least of the three principal strain coefficients is −1.0 pC/N.", "The electrons' and the atoms' parts largely cancel, so e and the figures that follow from it are rough."]}, "run_times": {"this_property": ["r²SCAN DFPT Γ-point phonons, permittivity and Born charges with their ground state (16 atoms, 98 k-points, further k-points of its own for the field's response): 85 s on 16 vCPUs (AMD EPYC).", "r²SCAN single point with Berry-phase polarisation, 5 runs (16 atoms, 49 k-points): 26 to 40 s each on 4 vCPUs (AMD EPYC), summing to 3.0 min.", "Together these used 35 vCPU-minutes."]}}